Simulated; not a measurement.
{"formula": "Sr2ZrGeO6", "space_group": "Fm-3m", "property": "refractive index and optical absorption", "method": {"name": "r²SCAN by independent particles, moved to HSE06's gap, without excitons, local fields, phonons or spin–orbit coupling", "program": "dft", "known_error": "In our tests on 54 crystals with direct gaps over 1.2 eV, it missed the refractive index measured below the gap by 3% on average, while Abbe numbers were about a quarter too high, and absorption near the edge was often only half the measured."}, "notes": ["The remaining notes are on the crystal's structure and ground state.", "The gap in r²SCAN is typically 20 to 30% too narrow, by our tests."], "values": {"refractive_index_at_long_wavelengths": 1.95, "electronic_permittivity": 3.81, "refractive_index_at_589_nm": 1.98, "abbe_number": 46, "onset_of_direct_absorption_at_1_per_μm_eV": 6.15, "onset_above_band_gap_eV": 0.23, "onset_of_direct_absorption_at_10_per_μm_eV": 6.68, "direct_absorption_at_589_nm_per_μm": 0, "efficiency_of_an_ideal_solar_cell_0.5_μm_thick_by_direct_absorption_percent": 0.0}, "structure": {"cell": {"a": 7.925}, "sites": [["Sr", "8c", 0.25, 0.25, 0.25], ["Zr", "4a", 0, 0, 0], ["Ge", "4b", 0.5, 0.5, 0.5], ["O", "24e", 0.2611, 0, 0]], "relaxed_in": "r²SCAN", "starting_structure": "a calculated one from the Materials Project"}, "ground_state": {"method": "r²SCAN", "program": "dft", "energy_above_hull_meV_per_atom": 5, "magnetic_order": "none"}, "notes_on_the_results": {"notes": ["Every transition is moved up by 1.08 eV, which makes the least direct gap 5.93 eV, as in HSE06. That is also its band gap.", "The transition across r²SCAN's least direct gap, at Γ, is forbidden or nearly so: its Kane energy 2|p|²/m is under 0.01 eV. The first transition at that point whose mean Kane energy is 1 eV or more lies 0.74 eV higher.", "Up to 13 eV, the mean ε₂, smoothed, has peaks of 6.8 at 7.4 eV, 4.9 at 8.4 eV, 4.3 at 9.7 eV and 5.3 at 11.6 eV.", "The onsets share the error of HSE06's gap. In our tests on crystals other than halides to which it gave 4 to 6 eV, HSE06 missed 14 measured band gaps by 0.4 eV on average, nearly always too narrow, and 28 edges of absorption by as much, either way."]}, "run_times": {"this_property": ["HSE06 single point (10 atoms, 4×4×4 k-mesh): 11 s on 16 vCPUs (AMD EPYC).", "r²SCAN single point with independent-particle optics, 2 runs (10 atoms, 5×5×5 k-mesh): 7 s (1 k-point for the optics, 34 empty bands) and 36 s (44 empty bands) on 4 vCPUs (AMD EPYC).", "Together these used 5.8 vCPU-minutes."]}}